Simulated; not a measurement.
{"formula": "Li2HgBr4", "space_group": "I-4", "property": "effective masses", "method": {"name": "r²SCAN+rVV10 without spin–orbit coupling or phonons, as the bare bands' conductivity masses, averaged over each edge's carriers at 300 K", "program": "The DFT code and BoltzTraP2 26.3.1", "known_error": "In our tests against HSE06 with spin–orbit coupling, r²SCAN's mean masses were 8% off for the electrons of 12 semiconductors and 13% off for the holes of nine, which were mostly too light."}, "notes": ["A carrier's mass is the harmonic mean over directions.", "The distance to the next band is the least at one k-point, among the states within 0.1 eV of the edge.", "Spin–orbit coupling on its heavy atoms can change the masses markedly.", "Spin–orbit coupling splits a degenerate valence top, and can make the holes' density-of-states mass lighter.", "The remaining notes are on the crystal's structure and ground state.", "The gap of a halide in r²SCAN+rVV10 is typically 25 to 35% too narrow, by our tests.", "With spin–orbit coupling a gap in r²SCAN+rVV10 is usually too narrow, so it needn't be nearer the real one than the gap without."], "caution": "The crystal's structure or ground state is in some doubt; see the notes after the results.", "structure": {"cell": {"a": 5.794, "c": 11.667}, "sites": [["Li", "2a", 0, 0, 0], ["Li", "2c", 0, 0.5, 0.25], ["Hg", "2b", 0, 0, 0.5], ["Br", "8g", 0.2319, 0.2466, 0.8663]], "relaxed_in": "r²SCAN+rVV10", "starting_structure": "a calculated one from the Open Quantum Materials Database"}, "values": {"electron_mass_mₑ": 0.5, "electron_masses_by_direction_mₑ": {"in the ab plane": 0.44, "along c": 0.65}, "electron_density_of_states_mass_mₑ": 0.48, "effective_density_of_conduction_states_at_300_K_per_cm3": 8.4e+18, "conduction_bottom_at": "Γ", "distance_to_the_next_conduction_band_eV": 2.95, "hole_mass_mₑ": 1.7, "hole_masses_by_direction_mₑ": {"in the ab plane": 1.6, "along c": 1.8}, "hole_density_of_states_mass_mₑ": 3.7, "effective_density_of_valence_states_at_300_K_per_cm3": 1.8e+20, "valence_top_at": "Γ", "distance_to_the_next_valence_band_eV": 0.0}, "ground_state": {"method": "r²SCAN+rVV10", "program": "dft", "energy_above_hull_meV_per_atom": 36, "magnetic_order": "none"}, "notes_on_the_results": {"notes": ["Two bands meet at the valence top, to within 5 meV.", "The remaining notes are on the crystal's structure and ground state.", "Another structure of this formula, one built by analogy in space group Pnma, lies 8 meV per atom below the crystal."]}, "run_times": {"this_property": ["r²SCAN+rVV10 single point with band energies, 2 runs (7 atoms, 4×4×4 k-mesh): 7 s (bands at 39 k-points) and 24 s (bands at 59 k-points) on 4 vCPUs.", "r²SCAN+rVV10 single point with band energies, 4 runs (7 atoms, 4×4×4 k-mesh): from 8 s (bands at 320 k-points) to 15 s (bands at 260 k-points) on 16 vCPUs, summing to 40 s.", "BoltzTraP2, band interpolation and Boltzmann transport (7 atoms, 5 bands, 585 irreducible k-points): 20 s on 4 vCPUs (AMD EPYC).", "Together these used 14 vCPU-minutes."]}}